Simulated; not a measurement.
{"title": "H₂O breaking the Si–N back bond of (*N)₂SiF₂, on β-Si₃N₄(0001) with 6.0 OH and 6.0 NH per nm² (after 1 HF)", "sort": "cleavage of a back bond", "process": "chemical etching, by neutral molecules or atoms in a vacuum, with no ions, light or solvent", "equation": "(*N)₂SiF₂ + H₂O(g) → (*N)SiF₂(OH) + *NH", "notation": "A star marks an atom that is bound to the rest of the solid, a dot a dangling bond, and (g) one molecule or atom in the gas.", "surface": "β-Si₃N₄(0001) with 6.0 OH and 6.0 NH per nm². On the reacting Si atom, F took the place of OH. The surface had already been through (*N)₂(*NH)SiF + HF(g) → (*N)₂SiF₂···*NH₂. Each earlier step gave the lowest such product that a search found, whatever its barrier. The reacting atom also has a dative bond to *NH₂, which the step's equation leaves out.", "molecules": ["H₂O, water"], "series": [{"series": "A molecule breaks one of a surface atom's bonds (the proton's relay: none; the surface: β-Si₃N₄(0001) with 6.0 OH and 6.0 NH per nm²; the site: 1; the bond: to *N (a back bond); the atom's end groups: F₂; the atom's bonds to the solid: 2; the earlier steps: 1 × HF)", "what_changes": "the etchant", "here": "H₂O"}, {"series": "A molecule breaks one of a surface atom's bonds (the etchant: H₂O; the proton's relay: none; the atom's end groups: F₂; the atom's bonds to the solid: 2; the earlier steps: 1 × HF; the kind of bond: one to the solid)", "what_changes": "the surface and its site, and where an atom has unlike bonds the one that breaks", "here": "β-Si₃N₄(0001) with 6.0 OH and 6.0 NH per nm²; site 1; (*N)₂SiF₂; bond to *N (a back bond)"}, {"series": "A molecule breaks one of a surface atom's bonds (the etchant: H₂O; the proton's relay: none; the surface: β-Si₃N₄(0001) with 6.0 OH and 6.0 NH per nm²; the site: 1; the atom's end groups at first: F; the kind of bond: one to the solid; the earlier steps' gas: HF)", "what_changes": "the number of earlier steps on that atom, and where an atom has unlike bonds the one that breaks", "here": "1, (*N)₂SiF₂, bond to *N (a back bond)"}], "method": {"slab": "The slab was cut from the bulk crystal, with five atomic planes. Its lowest layers are held at the bulk's places, and their cut bonds are capped with H. Its top was annealed with the learned potential PET-MAD-S 1.6, and r²SCAN+rVV10 then chose among several forms. For this record DFT relaxed all but the 60 held atoms of the slab's 151 (Si₄₅N₆₀H₃₆O₈F₂), in a periodic cell of 13.16 by 13.16 Å at 120° (1.50 nm²) that is 22.5 Å high. The cell's sides and the held atoms' places were set beforehand, with our DFT code, another plane-wave PAW code.", "dft": "Plane-wave PAW DFT in VASP 6.6.1, with a cutoff of 500 eV, the Γ point alone, Gaussian smearing of 0.01 eV and a dipole correction. Each gas is one molecule in a box, at the same cutoff. The PAW datasets are VASP's F_GW_new, H_GW, N_GW_new, O_GW_new and Si, whose projectors are applied in real space on slabs. Structures were converged on r²SCAN+rVV10's own forces, to 0.03 eV/Å unless a doubt says otherwise, by our optimiser, in which a learned potential only chooses the next point. Each energy is then a single point from a fresh start, with its total moment held at a whole number. Where a closed shell on a slab had orbitals that polarise easily, or a narrow gap, a start with opposed moments was tried too, and a triplet if that won, if the gap was narrow or, in r²SCAN+rVV10, if one atom had filled and empty levels close together. A molecule with a small gap was tried at other total moments. Other methods began from r²SCAN+rVV10's moments, and on a slab kept an open shell's total. The lowest state is given, and that search can miss a lower one. The values in HSE06-D3(BJ), rev-vdW-DF2 and RPBE are such single points on r²SCAN+rVV10's structures, and not those methods' own minima or saddles. RPBE has no dispersion term, so can put a state that dispersion binds, as it does a large adsorbed molecule, far too high. Short launches in RPBE start each run, seed its spins, and print the charges of r²SCAN+rVV10's orbitals, which they then hold still. Their energies and forces, of which VASP can warn, aren't used. HSE06's exact exchange is on VASP's coarser grid (PRECFOCK = Fast), which by an estimate puts about 1% of such cases off by 0.02 to 0.05 eV, or over 10% of a small value.", "search": "Paths were searched with the potential PET-MAD (PET-MAD-S 1.6, learned from r²SCAN without spin), with D3(BJ) added. From 2 choices of reacting atoms it relaxed 154 poses with the bonds half made, tried to climb from 5 of them to saddles, and drove the bonds from 16 other starts, and found 17 paths, repeats included. 5 of the lowest paths were then tried in DFT. The record gives one that runs downhill from the gas if there is one, and otherwise the lowest, preferring those without side reactions. Each saddle has a negative curvature in DFT, and was followed down on both sides. A lower path, or another reaction altogether, may exist. Any barrier between the gas and the path's start wasn't searched for in DFT. Beside those counts, a second search from 25 new starts, with another learned potential, offered DFT two further paths. The lowest product was also sought by a second search, from new starts. Adsorbed forms were then sought again, by 114 relaxations on PET-MAD, this time also keeping those in which a proton passes to a base. DFT relaxed none of the new forms.", "zero_point_terms": "They are harmonic, from the vibrations of 13 atoms at and around the reacting bonds, with all the others held. DFT's are from central differences of 0.03 Å, which soften the turning of an X–H, so that a free H₂'s or HF's reads up to about 200i cm⁻¹. "}, "known_errors": ["Where 17 saddles from the same search were set against experiments, mostly for small molecules on silicon and metals, r²SCAN+rVV10's energy from the gas was off by 0.38 eV on average (70% of their mean size), and too low in 16. Against seven measured activation energies of eliminations from silanes, halodisilanes and germanes in the gas, r²SCAN+rVV10 with zero-point terms was off by 0.18 eV on average (8%), and missed our mark on the changes between like reactions (0.28 eV off, or about 100% of their mean size). On those molecules ωB97M-V (7%) and CCSD(T) (5%) met our marks. The highest step of one atom's removal didn't predict the measured activation energies of eight whole etches of Si and SiO₂, and missed our mark. Three of those, all by halogens or their atoms, had a stage for which no path to a stable product was found, and the other five were off by 0.8 eV on average (about 80%). These checks, and any counts of repeated searches, are from calculations in our DFT code, another code. The quickest 26 of 28 steps that were searched afresh in both codes had the same sort of outcome, though in one a search found only a part of the path. Their r²SCAN+rVV10 barriers and other energies differed by a mean 0.018 eV (under 2%), and by at most 0.05 eV but for two reaction energies (0.13 and 0.28 eV), whose searches probably found different products. The other 2 weren't compared.", "In a random 44 steps with a whole barrier, a harder search from another seed moved that by a mean 0.04 eV (3%), and lowered no highest saddle by over 0.05 eV, but in two it found only a barrier 0.3 or 0.5 eV (5 or 48%) higher. Of eight with a partial or stray path, it lowered one by 1.05 eV (75% of those barriers' mean). Of 11 with no barrier, it gave a saddle in one. ", "Energies are electronic ones, extrapolated to no smearing, with no zero-point, thermal or entropy terms and no spin–orbit coupling. They hold for this slab and coverage, and the slab's size wasn't varied for this case.", "A lower adsorbed form may still lie nearby. ", "A surface that earlier steps prepared may not be in its lowest form. "], "reacting_bonds": {"mechanism_searched": "The reacting Si atom gains OH, and the N atom from which it parts gains H.", "site_and_mechanism": "directly", "bonds_to_form": ["Si85–O152", "N94–H153"], "bonds_to_break": ["O152–H153", "Si85–N94"]}, "outcome": "Two saddles were found on the path.", "values": [{"quantity": "barrier", "definition": "The energy of saddle 1 less that of the adsorbed complex. It's the path's largest rise from a minimum to a later saddle. The path itself starts 0.31 eV above the latter, and no barrier between those two was calculated.", "eV": {"r²SCAN+rVV10": 1.03, "HSE06-D3(BJ)": 1.14, "rev-vdW-DF2": 1.04, "RPBE": 1.36}, "agreement": "The slab's 3 methods with dispersion span 0.11 eV, or 11% of r²SCAN+rVV10's value.", "zero_point_term_to_add_eV": {"r²SCAN+rVV10": -0.09}}, {"quantity": "saddle's energy from the gas", "definition": "The energy of saddle 1 less that of the reactants apart. It's negative where the saddle lies below the gas's level.", "eV": {"r²SCAN+rVV10": 0.18, "HSE06-D3(BJ)": 0.36, "rev-vdW-DF2": 0.25, "RPBE": 0.91}, "agreement": "The slab's 3 methods with dispersion agree on the sign, and span 0.18 eV, or 100% of r²SCAN+rVV10's value. RPBE, without dispersion, has the same sign as r²SCAN+rVV10.", "zero_point_term_to_add_eV": {"r²SCAN+rVV10": 0.01}}, {"quantity": "reverse barrier", "definition": "The energy of saddle 1 less that of intermediate 1. It's the largest such rise on the way back from the path's end.", "eV": {"r²SCAN+rVV10": 0.36, "HSE06-D3(BJ)": 0.37, "rev-vdW-DF2": 0.29, "RPBE": 0.28}, "agreement": "The slab's 3 methods with dispersion span 0.08 eV, or 22% of r²SCAN+rVV10's value.", "zero_point_term_to_add_eV": {"r²SCAN+rVV10": -0.11}}, {"quantity": "adsorption energy", "definition": "The energy of the adsorbed complex less that of the reactants apart. It's negative where the gas binds, before it reacts. Only places near the reacting sites were searched.", "eV": {"r²SCAN+rVV10": -0.85, "HSE06-D3(BJ)": -0.78, "rev-vdW-DF2": -0.79, "RPBE": -0.44}, "agreement": "The slab's 3 methods with dispersion agree on the sign, and span 0.07 eV, or 8% of r²SCAN+rVV10's value. RPBE, without dispersion, has the same sign as r²SCAN+rVV10.", "zero_point_term_to_add_eV": {"r²SCAN+rVV10": 0.1}}, {"quantity": "reaction energy", "definition": "The energy of the path's end less that of the reactants apart. It's negative where the step releases energy. The product is the minimum in which this path ends, and may not be the lowest.", "eV": {"r²SCAN+rVV10": -0.11, "HSE06-D3(BJ)": 0.05, "rev-vdW-DF2": 0.06, "RPBE": 0.77}, "agreement": "The slab's 3 methods with dispersion disagree on the sign, and span 0.17 eV, or 155% of r²SCAN+rVV10's value. RPBE, without dispersion, has the opposite sign to r²SCAN+rVV10.", "zero_point_term_to_add_eV": {"r²SCAN+rVV10": 0.12}}, {"quantity": "reaction energy to the lowest product found", "definition": "The same equation's energy, to the lowest product of a separate search over sites and conformers, which a learned potential proposed and DFT relaxed. No path to that product was calculated. This case's series take this value. Its route or site: directly. In it N79 is bonded to H153, Si43 and Si67; Si85 is bonded to F150, O152, F149 and N94; O152 is bonded to H154 and Si85; H153 is bonded to N79. The lowest product also has Si85–N99 parted, which its energy includes.", "eV": {"r²SCAN+rVV10": -1.52, "HSE06-D3(BJ)": -1.32, "rev-vdW-DF2": -1.34, "RPBE": -1.29}, "agreement": "The slab's 3 methods with dispersion agree on the sign, and span 0.20 eV, or 13% of r²SCAN+rVV10's value. RPBE, without dispersion, has the same sign as r²SCAN+rVV10."}], "rate_constants": {"about": "log₁₀ of rates in s⁻¹ over one saddle at one site, by harmonic transition-state theory. Each takes its method's energies, and r²SCAN+rVV10's quantum vibrations of the atoms that the zero-point terms cover, with those under 50 cm⁻¹ raised to that. The spread is that of the methods with dispersion. It isn't the whole error, since tunnelling, other paths, anharmonic motion and the other atoms' entropy are left out. None is given where a barrier is too low for the theory, or from a molecule that the method binds by under 3kT. They haven't been checked against measurements, and aren't rates of growth or etching.", "tables": [{"of": "From the gas over saddle 1. It's for a free site and an ideal gas at 1 Torr, and holds while adsorbed molecules mostly desorb again. None is given where they would mostly fill the site.", "rates": [{"celsius": 250, "log10_per_second": {"r²SCAN+rVV10": -0.2, "HSE06-D3(BJ)": -2.0, "rev-vdW-DF2": -0.9, "RPBE": -7.3}, "spread_in_decades": 1.8}, {"celsius": 600, "log10_per_second": {"r²SCAN+rVV10": 0.5, "HSE06-D3(BJ)": -0.6, "rev-vdW-DF2": 0.1, "RPBE": -3.8}, "spread_in_decades": 1.1}]}, {"of": "From the adsorbed complex over saddle 1. The molecule can desorb instead, so this doesn't rank gases by how readily they react.", "rates": [{"celsius": 25, "log10_per_second": {"r²SCAN+rVV10": -3.7, "HSE06-D3(BJ)": -5.6, "rev-vdW-DF2": -3.9, "RPBE": -9.3}, "spread_in_decades": 1.9}, {"celsius": 250, "log10_per_second": {"r²SCAN+rVV10": 3.0, "HSE06-D3(BJ)": 1.9, "rev-vdW-DF2": 2.9, "RPBE": -0.2}, "spread_in_decades": 1.1}, {"celsius": 600, "log10_per_second": {"r²SCAN+rVV10": 6.6, "HSE06-D3(BJ)": 5.9, "rev-vdW-DF2": 6.5, "RPBE": 4.7}, "spread_in_decades": 0.7}]}, {"of": "Backwards from intermediate 1 over saddle 1.", "rates": [{"celsius": 25, "log10_per_second": {"r²SCAN+rVV10": 8.2, "HSE06-D3(BJ)": 8.1, "rev-vdW-DF2": 9.5, "RPBE": 9.6}, "spread_in_decades": 1.4}, {"celsius": 250, "log10_per_second": {"r²SCAN+rVV10": 10.2, "HSE06-D3(BJ)": 10.1, "rev-vdW-DF2": 10.9, "RPBE": 10.9}, "spread_in_decades": 0.8}, {"celsius": 600, "log10_per_second": {"r²SCAN+rVV10": 11.2, "HSE06-D3(BJ)": 11.2, "rev-vdW-DF2": 11.6, "RPBE": 11.7}, "spread_in_decades": 0.4}]}]}, "states": {"about": "All of these are r²SCAN+rVV10's, unless a key names another method. An atom's number is its place in the cell, and a bonded neighbour is any atom within about 1.3 times the sum of the covalent radii, which at a saddle can be a mere contact. Energies count from the surface before the step, with any arriving gas far away. An imaginary wavenumber is from DFT's curvature along a direction that the optimiser's model gave, so its size is roughly a lower limit. Stiff vibrations are the harmonic ones above 1300 cm⁻¹, of the atoms around the reacting bonds alone. A slab's gap and edges are those of the whole thin slab at its k-points, surface states and underside included, so they aren't the material's own. Where a molecule has no bound empty level, its LUMO is a state of its box. The dipole is the whole cell's, and is positive where its positive end is on top. Bader's charges are from VASP's smooth valence density, in basins that critic2 found, and in tests lay up to 0.23 e from those of our DFT code (about 6% of Si's, and 10% of H's). ", "in_order": [{"state": "the surface before the step", "is": "a minimum", "lengths_Å": {"Si85–N94": 1.74}, "stiff_vibrations_per_cm": [1612, 3237, 3257], "bonded_neighbours_Å": {"Si85": "F150 1.66, F149 1.67, N94 1.74, N79 1.82, N99 1.92", "N94": "Si91 1.72, Si88 1.73, Si85 1.74"}, "bader_charges_e": {"Si85": 3.18, "N94": -2.3}, "gap_eV": {"r²SCAN+rVV10": 4.59, "HSE06-D3(BJ)": 5.02}, "band_edges_from_the_vacuum_eV": {"r²SCAN+rVV10": {"highest_filled": -6.4, "lowest_empty": -1.81}, "HSE06-D3(BJ)": {"highest_filled": -7.04, "lowest_empty": -2.02}}, "dipole_e_Å": -1.04}, {"state": "the arriving gas", "is": "a molecule of H₂O", "lengths_Å": {"O152–H153": 0.96}, "stiff_vibrations_per_cm": [1629, 3778, 3882], "bonded_neighbours_Å": {"O152": "H153 0.96, H154 0.96", "H153": "O152 0.96"}, "bader_charges_e": {"O152": -1.25, "H153": 0.62}, "homo_lumo_gap_eV": {"r²SCAN+rVV10": 7.19, "HSE06-D3(BJ)": 7.95}}, {"state": "the adsorbed complex", "is": "a minimum off the path, the lowest that was found with the gas whole, which may lie at another site", "energy_eV": -0.85, "lengths_Å": {"O152–H153": 0.96, "H154–F150": 1.71, "O152–H141": 1.79}, "stiff_vibrations_per_cm": [1610, 1642, 3139, 3242, 3461, 3827], "bonded_neighbours_Å": {"H141": "O138 0.98", "F150": "Si85 1.71", "O152": "H153 0.96, H154 0.98", "H153": "O152 0.96", "H154": "O152 0.98"}, "bader_charges_e": {"H141": 0.69, "F150": -0.85, "O152": -1.32, "H153": 0.66, "H154": 0.7, "sum over the atoms from the gas": 0.04}, "gap_eV": {"r²SCAN+rVV10": 4.63, "HSE06-D3(BJ)": 5.01}, "dipole_e_Å": -0.68}, {"state": "the path's start", "is": "a minimum", "energy_eV": -0.54, "lengths_Å": {"Si85–O152": 2.59, "N94–H153": 2.83, "O152–H153": 0.97, "Si85–N94": 1.84}}, {"state": "saddle 1", "is": "a saddle", "energy_eV": 0.18, "lengths_Å": {"Si85–O152": 1.88, "N94–H153": 1.29, "O152–H153": 1.24, "Si85–N94": 2.07}, "angles_deg": {"H153–O152–Si85": 78, "N94–Si85–O152": 73, "O152–H153–N94": 137, "Si85–N94–H153": 70}, "imaginary_wavenumber_per_cm": 1021, "stiff_vibrations_per_cm": [1442, 1626, 1699, 3124, 3303, 3793], "bonded_neighbours_Å": {"Si85": "F150 1.67, F149 1.69, N79 1.84, N99 1.87, N94 2.07, O152 1.88", "N94": "H153 1.29, Si91 1.75, Si88 1.75, Si85 2.07", "O152": "H154 0.96, H153 1.24, Si85 1.88", "H153": "O152 1.24, N94 1.29"}, "bader_charges_e": {"Si85": 3.19, "N94": -2.15, "O152": -1.34, "H153": 0.56, "sum over the atoms from the gas": -0.14}, "gap_eV": {"r²SCAN+rVV10": 4.62, "HSE06-D3(BJ)": 5.0}, "dipole_e_Å": -0.82}, {"state": "intermediate 1", "is": "a minimum", "energy_eV": -0.18, "lengths_Å": {"Si85–O152": 1.73, "N94–H153": 1.03, "O152–H153": 1.98, "Si85–N94": 2.38}, "stiff_vibrations_per_cm": [1612, 3159, 3271, 3347, 3827], "bonded_neighbours_Å": {"Si85": "F150 1.66, F149 1.68, O152 1.73, N99 1.86, N79 1.88, N94 2.38", "N94": "H153 1.03, Si91 1.76, Si88 1.76, Si85 2.38", "O152": "H154 0.96, Si85 1.73", "H153": "N94 1.03"}, "bader_charges_e": {"Si85": 3.18, "N94": -2.02, "O152": -1.43, "H153": 0.51, "sum over the atoms from the gas": -0.28}, "gap_eV": {"r²SCAN+rVV10": 4.62, "HSE06-D3(BJ)": 5.01}, "dipole_e_Å": -1.0}, {"state": "saddle 2", "is": "a saddle", "energy_eV": -0.07, "lengths_Å": {"Si85–O152": 1.73, "N94–H153": 1.03, "O152–H153": 2.01, "Si85–N94": 2.59}, "angles_deg": {"H153–O152–Si85": 83, "N94–Si85–O152": 76, "O152–H153–N94": 124, "Si85–N94–H153": 72}, "imaginary_wavenumber_per_cm": 250, "stiff_vibrations_per_cm": [1499, 3333, 3387, 3518, 3820], "bonded_neighbours_Å": {"Si85": "F150 1.64, F149 1.67, O152 1.73, N99 1.85, N79 1.86", "N94": "H153 1.03, Si91 1.74, Si88 1.74", "O152": "H154 0.96, Si85 1.73", "H153": "N94 1.03"}, "bader_charges_e": {"Si85": 3.19, "N94": -2.01, "O152": -1.42, "H153": 0.5, "sum over the atoms from the gas": -0.29}, "gap_eV": {"r²SCAN+rVV10": 4.64, "HSE06-D3(BJ)": 5.02}, "dipole_e_Å": -1.05}, {"state": "the path's end", "is": "a minimum", "energy_eV": -0.11, "lengths_Å": {"Si85–O152": 1.73, "N94–H153": 1.02, "O152–H153": 2.09, "Si85–N94": 2.71}, "stiff_vibrations_per_cm": [1599, 3291, 3372, 3430, 3815], "bonded_neighbours_Å": {"Si85": "F150 1.62, F149 1.67, O152 1.73, N99 1.84, N79 1.85", "N94": "H153 1.02, Si91 1.73, Si88 1.74", "O152": "H154 0.96, Si85 1.73", "H153": "N94 1.02"}, "bader_charges_e": {"Si85": 3.2, "N94": -2.01, "O152": -1.42, "H153": 0.49, "sum over the atoms from the gas": -0.3}, "gap_eV": {"r²SCAN+rVV10": 4.6, "HSE06-D3(BJ)": 5.01}, "dipole_e_Å": -1.07}]}, "structures": {"about": "Positions in Å of the reacting groups and the atoms that hold them, with the vacuum along +z. The minima and saddles are r²SCAN+rVV10's. The slab is periodic in its plane, so two bonded atoms may be printed a cell apart.", "the path's start": "N79 1.91 1.35 11.62; Si85 1.45 1.98 13.23; Si88 3.83 3.97 13.00; Si91 1.18 5.11 12.99; N94 2.12 3.69 13.16; N99 -0.30 2.62 12.99; F149 2.65 1.47 14.27; F150 0.58 0.65 13.81; O152 0.60 2.73 15.56; H153 0.56 3.70 15.53; H154 1.38 2.50 16.07", "saddle 1": "N79 1.87 1.33 11.64; Si85 1.39 1.82 13.36; Si88 3.88 4.00 13.01; Si91 1.17 5.15 13.00; N94 2.17 3.74 13.27; N99 -0.30 2.55 13.00; F149 2.78 1.17 14.07; F150 0.53 0.47 13.80; O152 1.13 2.59 15.05; H153 1.84 3.44 14.48; H154 1.63 2.10 15.72", "saddle 2": "N79 1.84 1.30 11.66; Si85 1.22 1.54 13.40; Si88 3.93 4.05 13.02; Si91 1.19 5.31 13.06; N94 2.22 3.92 13.33; N99 -0.25 2.55 12.88; F149 2.66 1.02 14.05; F150 0.27 0.22 13.56; O152 0.85 2.21 14.94; H153 2.06 3.68 14.31; H154 1.40 1.85 15.65", "the path's end": "N79 1.84 1.28 11.65; Si85 1.18 1.47 13.36; Si88 3.93 4.06 13.04; Si91 1.18 5.32 13.08; N94 2.23 3.97 13.35; N99 -0.15 2.61 12.79; F149 2.62 1.01 14.05; F150 0.21 0.17 13.46; O152 0.75 2.12 14.91; H153 2.04 3.64 14.31; H154 1.27 1.75 15.63"}, "notes_on_the_results": {"doubts": ["The crystal's own narrow channels run straight through the slab, to its held back. Its lowest empty level lies at its back."]}, "run_times": ["r²SCAN+rVV10 relaxation in VASP, with the learned potential PET-MAD choosing the steps (149 atoms): 669 s on 16 vCPUs (AMD EPYC).", "r²SCAN+rVV10 single point in VASP, after a rough start in RPBE, 21 runs (149 to 154 atoms): 222 to 931 s each on 32 vCPUs (AMD EPYC, Intel Xeon).", "search for the lowest product with the learned potential PET-MAD and D3(BJ), 4 runs (151 to 154 atoms): 343 to 919 s each on 16 vCPUs (AMD EPYC, Intel Xeon).", "r²SCAN+rVV10 relaxation in VASP, with the learned potential PET-MAD choosing the steps, 15 runs (149 to 154 atoms): 324 to 657 s each on 32 vCPUs (AMD EPYC, Intel Xeon).", "r²SCAN+rVV10 relaxation of a molecule in VASP, with the learned potential PET-MAD choosing the steps, 2 runs (2 to 3 atoms): 79 to 112 s each on 8 vCPUs (AMD EPYC).", "r²SCAN+rVV10 single point of a molecule in VASP, after a rough start in RPBE, 2 runs (2 to 3 atoms): 91 to 94 s each on 8 vCPUs (AMD EPYC).", "relaxations with the learned potential PET-MAD and D3(BJ) (151 atoms): 743 s on 8 vCPUs (AMD EPYC).", "search for the step's paths with the learned potential PET-MAD and D3(BJ) (154 atoms): 7,176 s on 16 vCPUs (AMD EPYC).", "starts for a second search with the learned potential PET-MAD and D3(BJ) (154 atoms): 694 s on 8 vCPUs (AMD EPYC).", "searches for saddles and their ends with a learned potential, and not DFT (154 atoms): 124 s on one shared H100.", "single points on a second search's paths with the learned potential PET-MAD and D3(BJ) (154 atoms): 115 s on 4 vCPUs (Intel Xeon).", "r²SCAN+rVV10 search for saddles and their ends in VASP, with the learned potential PET-MAD choosing the steps (154 atoms): 19,821 s on 32 vCPUs (AMD EPYC).", "first guesses at the step's saddles with the learned potential PET-MAD and D3(BJ) (154 atoms): 460 s on 16 vCPUs (AMD EPYC).", "relaxations with a learned potential, and not DFT (154 atoms): 55 s on one shared H100.", "checks of the proposed structures with the learned potential PET-MAD and D3(BJ) (154 atoms): 24 s on 8 vCPUs (AMD EPYC).", "rev-vdW-DF2 single point in VASP, after a rough start in RPBE, 7 runs (151 to 154 atoms): 192 to 458 s each on 16 vCPUs (AMD EPYC, Intel Xeon).", "RPBE single point in VASP, after a rough start in RPBE, 7 runs (151 to 154 atoms): 200 to 295 s each on 16 vCPUs (AMD EPYC, Intel Xeon).", "HSE06-D3(BJ) single point in VASP, after a rough start in RPBE, 7 runs (151 to 154 atoms): 369 to 783 s each on 32 vCPUs (AMD EPYC, Intel Xeon).", "rev-vdW-DF2 single point of a molecule in VASP, after a rough start in RPBE (3 atoms): 38 s on 8 vCPUs (Intel Xeon).", "RPBE single point of a molecule in VASP, after a rough start in RPBE (3 atoms): 19 s on 8 vCPUs (Intel Xeon).", "HSE06-D3(BJ) single point of a molecule in VASP, after a rough start in RPBE (3 atoms): 25 s on 8 vCPUs (Intel Xeon).", "r²SCAN+rVV10 force constants by finite differences in VASP, 6 runs (151 to 154 atoms): 6,580 to 9,868 s each on 32 vCPUs (AMD EPYC).", "r²SCAN+rVV10 force constants by finite differences in VASP (3 atoms): 425 s on 8 vCPUs (Intel Xeon).", "search for adsorbed complexes with the learned potential PET-MAD and D3(BJ) (154 atoms): 1,158 s on 16 vCPUs (AMD EPYC)."]}